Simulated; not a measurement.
{"formula": "ZnInGa6", "space_group": "P4/mmm", "property": "orbital make-up of the electronic states", "method": {"name": "r²SCAN, with Löwdin's projections of the states", "program": "our DFT code", "known_error": "In our tests on 61 crystals, our DFT code and VASP agreed within 0.05 eV on a centre and 1 point on a share nine times in ten, but another choice of orbitals often changes a share by 10 to 60% of itself, and typically moves a centre by 0.1 eV, or by 0.3 for an early metal's d and 0.7 for a metal's p."}, "notes": ["Our DFT code projects the states on free atoms' orbitals, made orthogonal by Löwdin's method, and our own script averages over energy, so counts and shares are approximate.", "A shell's centre is the mean energy of the middle 80% of its filled states, over all its element's atoms, and its marks are the means around their 10% and 90% points. Its count includes its share of the bonds, so a formally empty shell has one too.", "In our tests against measurement (in arXiv:1505.05245 and arXiv:2007.11150), r²SCAN put the d states of Zn and Cd 1.6 to 3.2 eV too high.", "Energies are from the Fermi level, and states are counted down to −17 eV. A shell may have gaps between its marks, so its centre is a mean and needn't be a level. Weight in a distant band can pull a mark far out, and the centre too.", "Densities of states are of both spins, and are converged to about 5%, except beside narrow peaks and in dips. Those at the Fermi level are averaged over about 0.1 eV, so beside a steep edge they take in its tail.", "The rest of the states lies in shells that aren't named, such as most elements' outer s, or in no orbital, as between the atoms. Most metals' empty p shells aren't projected on, so their neighbours' counts and shares take in part of that weight.", "These states are calculated without spin–orbit coupling, which would split In 5p."], "values": {"filled_shells": {"Zn 3d": {"electrons_per_atom": 10.0, "centre_eV": -7.79, "lower_mark_eV": -8.0, "upper_mark_eV": -7.4}, "In 5s": {"electrons_per_atom": 1.1, "centre_eV": -4.75, "lower_mark_eV": -9.6, "upper_mark_eV": -0.9}, "In 5p": {"electrons_per_atom": 1.7, "centre_eV": -4.7, "lower_mark_eV": -9.5, "upper_mark_eV": -0.8}, "Ga 4s": {"electrons_per_atom": 1.3, "centre_eV": -5.29, "lower_mark_eV": -9.9, "upper_mark_eV": -1.1}, "Ga 4p": {"electrons_per_atom": 1.9, "centre_eV": -4.3, "lower_mark_eV": -9.1, "upper_mark_eV": -0.8}}, "states_at_the_fermi_level_per_eV_per_atom": 0.35, "mean_states_per_eV_per_atom_in_ranges_from_the_fermi_level": {"−1.5 to 0 eV": 0.36, "−0.3 to 0 eV": 0.35, "0 to 0.3 eV": 0.38, "0 to 1.5 eV": 0.39}, "shares_at_the_fermi_level_percent": {"Ga 4p": 53, "Ga 4s": 25, "In 5p": 8, "In 5s": 5, "the rest": 9}, "states_at_the_fermi_level_per_eV_per_atom_of_its_element": {"Zn 3d": 0.011, "In 5s": 0.13, "In 5p": 0.22, "Ga 4s": 0.12, "Ga 4p": 0.25}}, "structure": {"cell": {"a": 4.238, "c": 8.249}, "sites": [["Zn", "1a", 0, 0, 0], ["In", "1b", 0, 0, 0.5], ["Ga", "1c", 0.5, 0.5, 0], ["Ga", "1d", 0.5, 0.5, 0.5], ["Ga", "4i", 0, 0.5, 0.2302]], "relaxed_in": "r²SCAN", "starting_structure": "a calculated one from the Alexandria database"}, "ground_state": {"method": "r²SCAN", "program": "our DFT code", "energy_above_hull_meV_per_atom": 137, "magnetic_order": "none"}, "notes_on_the_results": {"notes": ["Within 1.5 eV of the Fermi level the density of states, per eV and atom and averaged over about 0.1 eV, is highest (0.43) at +1.45 eV. Within 1.5 eV of the Fermi level it is lowest (0.32) at −0.40 eV."]}, "run_times": {"this_property": ["Our DFT code, r²SCAN single point with density of states (8 atoms, 405 k-points, 2,048-point k-mesh for the density of states): 14 s on 16 vCPUs (AMD EPYC)."]}}